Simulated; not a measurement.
{"formula": "Rb2WSCl5", "space_group": "I4mm", "property": "refractive index and optical absorption", "method": {"name": "r²SCAN+U+rVV10 by independent particles, moved to HSE06's gap, without excitons, local fields, phonons or spin–orbit coupling", "program": "dft", "known_error": "We have no test on magnets, and in our tests on 54 other crystals with direct gaps over 1.2 eV, it missed the refractive index measured below the gap by 3% on average."}, "notes": ["In a magnet one shift for all transitions is crude, and those within an ion's own shell, which colour many such crystals, are missing. If p, d or f levels of W form a band edge, spin–orbit coupling mixes them, which can brighten a weak or forbidden transition, though not one that parity forbids, and can shrink the spread between polarisations.", "Spin–orbit coupling, which is left out, may change the gap and this spectrum.", "The onsets share the error of HSE06's gap. In our one test on a magnet of a 4d or 5d metal HSE06's gap was about 2 eV wider than the measured one, and in 44 magnetic insulators of 3d metals it missed by 0.7 eV on average.", "The remaining notes are on the crystal's structure and ground state.", "The magnetic orders were compared without spin–orbit coupling, which is strong on W, and can change which is lowest.", "r²SCAN+U+rVV10 can choose the wrong magnetic order, or give one to a crystal that really has none.", "A U can give moments to a compound with one d electron that really has none, as it does the metal SrVO₃, and VO₂, whose ions really pair."], "caution": "Some of these results are doubtful; see the notes after them.", "structure": {"cell": {"a": 7.118, "c": 9.555}, "sites": [["Rb", "4b", 0, 0.5, 0], ["W", "2a", 0, 0, 0.2232], ["S", "2a", 0, 0, -0.0017], ["Cl", "2a", 0, 0, 0.4862], ["Cl", "8c", 0.2381, 0.2381, 0.2504]], "relaxed_in": "r²SCAN+U+rVV10 (U = 3 eV on W)", "starting_structure": "a calculated one from the Alexandria database"}, "values": {"refractive_index_at_long_wavelengths": 2.03, "electronic_permittivity": 4.14, "refractive_index_at_589_nm": 2.21, "refractive_index_at_589_nm_by_polarisation": {"across c": 2.03, "along c": 2.54}, "birefringence_at_long_wavelengths": 0.309, "birefringence_at_589_nm": 0.519, "abbe_number": null, "onset_of_direct_absorption_at_1_per_μm_eV": 2.43, "onset_above_band_gap_eV": 0.37, "onset_of_direct_absorption_at_10_per_μm_eV": 2.89, "direct_absorption_at_589_nm_per_μm": 0, "efficiency_of_an_ideal_solar_cell_0.5_μm_thick_by_direct_absorption_percent": 12.5}, "ground_state": {"method": "r²SCAN+U+rVV10", "program": "dft", "energy_above_hull_meV_per_atom": 41, "magnetic_order": "antiferromagnetic"}, "notes_on_the_results": {"notes": ["Every transition is moved up by 0.04 eV, which makes the least direct gap 2.06 eV, as in HSE06. That is also its band gap.", "The transition across r²SCAN+U+rVV10's least direct gap is forbidden or nearly so: its Kane energy 2|p|²/m is under 0.01 eV. The first transition at that point whose mean Kane energy is 1 eV or more lies 0.93 eV higher.", "Direct absorption that is under 1 per μm, but can still matter in a thick piece, begins at the least direct gap of 2.06 eV.", "Some polarisation reaches 1 per μm at 2.28 eV, and at 2.81 eV all of them do, a spread of 0.53 eV. By axis, it is first reached at 2.71 eV across c and 2.29 eV along c. In between, the strongest absorption falls back to 0.18 per μm, at 2.36 eV.", "Up to 9 eV, the mean ε₂, smoothed by 0.1 eV, has peaks of 3.6 at 3.1 eV, 3.1 at 3.7 eV, 2.8 at 6.1 eV and 2.7 at 7.8 eV.", "The mean index rises by 0.2761 from 656 to 486 nm, for an Abbe number of 4.4, which doesn't count, since the crystal absorbs at or near those wavelengths.", "Sunlight (AM1.5G) offers 13.3 mA/cm² above the band gap of 2.06 eV, of which a film 500 nm thick on a mirror, with no reflection at its front, absorbs 7.8. With only the radiative loss of a perfect absorber with that gap, a film's efficiency would be 12.5%.", "The order of its spins splits polarisations that the given structure makes alike, so the spread of the onsets is unsure, and the birefringence may owe something to that order.", "The remaining notes are on the crystal's structure and ground state.", "The gap in r²SCAN+U+rVV10 may be too narrow, but a U on Mo or W can also open a gap in a crystal that is really a metal."]}, "run_times": {"this_property": ["HSE06 single point with band energies, 2 runs (18 atoms, 16 k-points, bands at 4 k-points, spin-polarised): 49 to 77 s each on 16 vCPUs.", "PBEsol+U single point, 2 runs (18 atoms, 8 k-points, spin-polarised): 9 to 13 s each on 4 vCPUs (Intel Xeon).", "PBEsol+U search for the lowest filling of the orbitals (18 atoms, 8 k-points, spin-polarised, light settings): 37 s on 4 vCPUs (Intel Xeon).", "r²SCAN+U+rVV10 single point with independent-particle optics (18 atoms, 96 k-points, 24-point k-mesh for the optics, 170 bands, k·p interpolation between the k-points, spin-polarised): 64 s on 16 vCPUs (Intel Xeon).", "r²SCAN+U+rVV10 single point with independent-particle optics (18 atoms, 96 k-points, 1 k-point for the optics, 43 empty bands, spin-polarised): 73 s on 16 vCPUs (Intel Xeon).", "Together these used 74 vCPU-minutes."]}}